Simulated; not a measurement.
{"formula": "CrN", "space_group": "I4/m", "property": "electric field gradients and quadrupole couplings", "method": {"name": "r²SCAN", "program": "dft", "known_error": "In our tests on 74 crystals, none a known magnet or with a U, 83 quadrupole couplings lay typically 10% from the measured ones, but small ones can be far off, and in four salts with nearly degenerate d orbitals Fe's Mössbauer splittings were mostly 1.6 to 3 times too large."}, "notes": ["The gradients are for atoms at rest. Vzz is the tensor's principal value of largest size. A coupling is the size of eQVzz/h, for the isotope's tabulated quadrupole moment Q (Stone, IAEA, INDC(NDS)-0833, 2021).", "The gradients are those of the magnetic state, whose order, uneven filling of the orbitals or slight distortion can give a site a gradient or an asymmetry that the structure's symmetry forbids. Where it makes a site's atoms differ, the largest is given. An NQR line leaves out the hyperfine field of that order, which would split it.", "The remaining notes are on the crystal's structure and ground state.", "r²SCAN can give a metal moments that are too large, or that the real one lacks, and can choose the wrong order."], "caution": "Some of these results are doubtful; see the notes after them.", "structure": {"cell": {"a": 7.721, "c": 3.2}, "sites": [["Cr", "8h", 0.1344, 0.3153, 0], ["N", "8h", 0.1023, 0.7364, 0]], "relaxed_in": "r²SCAN", "starting_structure": "a calculated one from the Alexandria database"}, "values": {"sites": {"Cr": {"Vzz_1e21_V_per_m2": -0.87, "asymmetry": 0.32, "isotope": "53Cr", "quadrupole_coupling_size_MHz": 3.16, "highest_NQR_line_MHz": 1.61}, "N": {"Vzz_1e21_V_per_m2": 1.01, "asymmetry": 0.76, "Vzz_axis": "at right angles to c", "isotope": "14N", "quadrupole_coupling_size_MHz": 0.499, "highest_NQR_line_MHz": 0.469}}}, "ground_state": {"method": "r²SCAN", "program": "dft", "energy_above_hull_meV_per_atom": 384, "magnetic_order": "antiferromagnetic"}, "notes_on_the_results": {"notes": ["By Löwdin's projections, N's p orbital along the axis of Vzz holds 1.37 electrons, and the two across it 1.39 each on average. These counts move charge from anions to cations, so they compare only between sites with like neighbours, and to about 0.03 electron. In our tests an imbalance of under 0.2 electron followed the gradient poorly.", "At Cr, a coarser mesh of k-points may change the gradient by up to a quarter, or by 0.04 × 10²¹ V/m² where it is small.", "The remaining notes are on the crystal's structure and ground state.", "The crystal lies 384 meV per atom above another structure of this formula, a measured one (COD 9016422) in space group Fm-3m."]}, "run_times": {"this_property": ["r²SCAN single point with electric field gradients, 2 runs (16 atoms, spin-polarised): 13 s (450 k-points) and 27 s (936 k-points) on 16 vCPUs (AMD EPYC).", "r²SCAN single point (16 atoms, 450 k-points, spin-polarised): 20 s on 16 vCPUs (AMD EPYC).", "Together these used 16 vCPU-minutes."]}}